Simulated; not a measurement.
{"material": "amorphous Hf₈₃Al₁₂Zr₅ oxide", "family": "amorphous high-κ oxides", "design": {"base": "Hf", "second": "Al", "second_percent": 12, "third": "Zr", "third_percent": 5, "fourth": null, "fourth_percent": 0, "nitrogen": 0}, "nominal_atomic_percent": {"Al": 4.08, "Hf": 28.23, "O": 65.99, "Zr": 1.7}, "method": "One cell of this glass, which learned potentials quenched from the melt and DFT then relaxed. One cell's values scatter about the glass's. Springs kept the hot anions from pairing. So fast a quench leaves more disorder than a real glass has, and the composition may really crystallise or unmix. VASP then calculated the cells in r²SCAN+rVV10 at one k-point, without spin. A cell counts as relaxed if no force is over 0.15 eV/Å. A learned potential proposes how the ions follow a strain or a field, and directions in which it slides are pinned. That can leave one cell's modulus a fifth too high. The moduli are Voigt's averages, an upper bound. Neighbours are counted within 1.32 times the cation's usual distance to its three nearest anions, and their means are over the cations. The mean bond length averages each kind of bond's median. The formation energy is from the elements' crystals and molecules, whose runs had their own cutoff and k-meshes, with no correction. The electrons' responses are plain r²SCAN's. The spectrum is of independent electrons on a finer mesh, with the empty bands raised by HSE06's shift. Tauc's line is fitted where α is 30,000 to 200,000 per cm, and no gap is given where it ends well below the cells' lowest transitions. The index is at 633 nm, from ε∞ in a finite field, with that spectrum's dispersion.", "check_against_measurements": {"summary": "Against measurements on dense films and bulk glasses of oxides and oxynitrides, this method's mean error, and its root-mean-square error in a change, were: density 1% low and 5% (45 cases); Young's modulus 18% low and 21% (29 cases); index 1% high and 3% (34 cases); dielectric constant κ 3% low and 37% (76 cases); Tauc gap 13% low and 23% (31 cases, and 1 with no value). Over amorphous materials of all sorts, they were 1% high and 2% for 50 bond lengths, and 1% high and 13% for 53 coordination numbers. No formation energy or thermal conductivity was compared.", "properties": {"density": {"bar": "met", "least_change_taken_as_resolved": "12%"}, "Young's modulus": {"bar": "missed, with an error in a change of 21% (23% among films), against a bar of 11% and 64% for predicting no change", "least_change_taken_as_resolved": "26%"}, "refractive index": {"bar": "missed, with an error in a change of 4.1% among films, against a bar of 3.5% and 19% for predicting no change", "least_change_taken_as_resolved": "7%"}, "dielectric constant κ": {"bar": "missed, with an error in a change of 37% (45% among films), against a bar of 15% and 90% for predicting no change", "least_change_taken_as_resolved": "57%"}, "Tauc gap": {"bar": "missed, with an error in a change of 23%, against a bar of 9% and 39% for predicting no change", "least_change_taken_as_resolved": "26%"}, "mean bond length": {"bar": "missed, with an error in a change of 2.7% among films, against a bar of 2% and 22% for predicting no change", "least_change_taken_as_resolved": "4%"}, "mean coordination number": {"bar": "missed, with an error in a change of 13% (15% among films), against a bar of 10% and 69% for predicting no change", "least_change_taken_as_resolved": "17%"}}}, "atoms_in_the_cell": {"Al": 4, "Hf": 29, "O": 66, "Zr": 1}, "density_g_per_cm3": 8.84, "youngs_modulus_gpa": 162.334, "mean_coordination": 6.118, "mean_bond_length_angstrom": 2.075, "formation_energy_ev_per_atom": -3.661, "static_dielectric_constant": 19.466, "refractive_index": 2.071, "tauc_gap_ev": 5.426, "bulk_modulus_gpa": 147.677, "shear_modulus_gpa": 61.64, "electronic_dielectric_constant": 4.165, "hse06_gap_between_levels_at_gamma_ev": 5.186, "failures": [], "structure_from_the_learned_potential": {"cubic_cell_side_angstrom": 10.68, "positions_angstrom": {"Al": [[0.993, 3.903, 2.133], [1.446, 1.31, 1.562], [9.47, 10.167, 8.655], [3.222, 8.141, 1.342]], "Hf": [[4.173, 10.372, 7.261], [5.227, 2.752, 4.698], [3.142, 3.273, 10.557], [3.215, 5.172, 3.427], [1.225, 6.597, 10.418], [2.337, 1.424, 4.78], [9.708, 2.764, 10.163], [5.006, 9.659, 4.133], [8.176, 0.306, 5.824], [6.714, 0.325, 9.29], [5.031, 1.218, 1.764], [9.854, 7.387, 5.397], [6.83, 8.208, 7.197], [1.24, 5.071, 7.858], [6.511, 3.957, 10.196], [9.144, 5.72, 1.756], [7.692, 3.239, 6.943], [6.839, 8.963, 1.652], [8.575, 6.282, 9.14], [5.057, 7.386, 9.743], [0.537, 1.577, 7.555], [10.462, 4.062, 4.862], [10.167, 10.062, 3.487], [3.977, 2.871, 7.637], [1.358, 8.925, 7.707], [8.218, 2.666, 2.85], [6.881, 6.227, 3.667], [10.152, 9.16, 0.518], [2.183, 8.282, 4.19]], "O": [[6.789, 1.752, 5.756], [9.137, 1.792, 6.839], [1.375, 2.196, 3.073], [7.525, 7.026, 1.848], [7.513, 4.593, 2.476], [2.815, 4.144, 1.692], [8.833, 9.351, 2.086], [2.046, 4.781, 9.762], [10.261, 1.015, 9.341], [0.438, 5.4, 1.226], [10.569, 3.448, 8.373], [8.94, 9.227, 5.02], [5.922, 8.042, 3.364], [2.382, 2.356, 8.731], [3.275, 6.974, 10.585], [7.508, 4.8, 8.263], [0.761, 2.722, 0.624], [5.201, 2.91, 0.684], [1.007, 8.071, 5.927], [3.579, 9.277, 5.552], [5.034, 7.064, 7.695], [2.78, 6.938, 2.595], [5.971, 5.79, 10.467], [4.163, 0.981, 3.684], [6.518, 6.773, 5.654], [2.108, 0.46, 6.791], [4.684, 3.846, 9.204], [3.336, 3.353, 4.489], [5.255, 4.976, 4.074], [5.02, 8.479, 0.78], [10.645, 8.918, 9.203], [6.219, 2.397, 3.017], [7.925, 10.135, 7.716], [1.43, 8.413, 0.754], [3.279, 6.582, 5.033], [3.087, 4.634, 7.033], [0.3, 0.016, 1.631], [8.452, 3.854, 5.194], [1.359, 10.394, 4.226], [9.92, 3.822, 2.81], [8.592, 4.649, 10.625], [0.906, 2.657, 5.796], [7.17, 7.706, 9.201], [5.582, 9.417, 8.51], [6.06, 0.119, 0.434], [8.979, 6.253, 3.941], [4.127, 1.547, 6.053], [0.228, 8.123, 3.569], [10.479, 5.941, 9.018], [1.258, 4.863, 3.743], [6.178, 9.781, 5.881], [5.603, 3.856, 6.484], [1.801, 7.006, 8.27], [8.484, 2.168, 1.007], [8.475, 10.015, 10.185], [9.028, 1.068, 4.019], [6.322, 10.503, 2.858], [3.436, 9.275, 2.8], [0.023, 5.522, 6.168], [5.095, 1.232, 8.381], [10.456, 10.337, 7.16], [8.74, 7.353, 7.17], [9.59, 7.209, 0.313], [3.096, 1.35, 0.92], [7.554, 2.311, 9.091], [3.025, 9.471, 8.555]], "Zr": [[4.682, 5.801, 6.207]]}}, "structure_relaxed_by_dft": {"cubic_cell_side_angstrom": 10.65, "positions_angstrom": {"Al": [[0.988, 3.888, 2.129], [1.436, 1.302, 1.558], [9.444, 10.127, 8.627], [3.219, 8.129, 1.323]], "Hf": [[4.165, 10.34, 7.243], [5.21, 2.737, 4.684], [3.125, 3.262, 10.53], [3.201, 5.156, 3.417], [1.217, 6.586, 10.386], [2.329, 1.41, 4.769], [9.664, 2.763, 10.131], [5.001, 9.63, 4.119], [8.146, 0.305, 5.808], [6.697, 0.329, 9.261], [5.009, 1.203, 1.754], [9.827, 7.347, 5.386], [6.823, 8.181, 7.177], [1.241, 5.052, 7.836], [6.497, 3.96, 10.215], [9.133, 5.708, 1.754], [7.657, 3.239, 6.937], [6.829, 8.942, 1.636], [8.557, 6.281, 9.123], [5.022, 7.397, 9.692], [0.53, 1.573, 7.54], [10.426, 4.039, 4.841], [10.125, 10.02, 3.485], [3.969, 2.876, 7.614], [1.363, 8.906, 7.672], [8.183, 2.653, 2.861], [6.865, 6.2, 3.638], [10.135, 9.146, 0.514], [2.175, 8.257, 4.167]], "O": [[6.751, 1.743, 5.748], [9.107, 1.795, 6.818], [1.37, 2.196, 3.067], [7.51, 6.997, 1.819], [7.482, 4.57, 2.445], [2.805, 4.13, 1.691], [8.812, 9.314, 2.084], [2.043, 4.772, 9.733], [10.221, 1.004, 9.319], [0.448, 5.383, 1.228], [10.52, 3.442, 8.35], [8.904, 9.188, 5.022], [5.918, 8.018, 3.346], [2.356, 2.36, 8.687], [3.261, 6.955, 10.546], [7.487, 4.808, 8.237], [0.763, 2.714, 0.618], [5.175, 2.907, 0.707], [0.998, 8.045, 5.9], [3.564, 9.249, 5.535], [5.024, 7.07, 7.648], [2.772, 6.922, 2.574], [5.926, 5.784, 10.428], [4.157, 0.981, 3.68], [6.527, 6.752, 5.625], [2.097, 0.424, 6.795], [4.682, 3.808, 9.192], [3.319, 3.341, 4.479], [5.238, 4.955, 4.071], [5.007, 8.467, 0.772], [10.623, 8.884, 9.17], [6.197, 2.384, 3.004], [7.902, 10.108, 7.697], [1.437, 8.414, 0.75], [3.258, 6.569, 5.016], [3.094, 4.642, 7.014], [0.279, 0.028, 1.641], [8.405, 3.818, 5.149], [1.359, 10.356, 4.198], [9.889, 3.804, 2.796], [8.577, 4.642, 10.595], [0.908, 2.643, 5.783], [7.143, 7.697, 9.19], [5.571, 9.393, 8.495], [6.054, 0.116, 0.435], [8.958, 6.22, 3.922], [4.092, 1.54, 6.044], [0.219, 8.081, 3.553], [10.459, 5.923, 8.996], [1.251, 4.85, 3.74], [6.157, 9.751, 5.873], [5.59, 3.842, 6.479], [1.797, 6.983, 8.231], [8.44, 2.17, 1.01], [8.451, 9.98, 10.156], [9.014, 1.062, 4.019], [6.315, 10.477, 2.852], [3.444, 9.255, 2.784], [0.009, 5.496, 6.151], [5.09, 1.232, 8.344], [10.418, 10.304, 7.13], [8.731, 7.336, 7.169], [9.583, 7.193, 0.315], [3.081, 1.332, 0.914], [7.534, 2.325, 9.067], [3.036, 9.416, 8.549]], "Zr": [[4.676, 5.793, 6.181]]}}, "run_times": ["melt and quench on the learned potential PET-MAD-S 1.6 (with VASP's single points, to correct its pressure), 6 runs (100 atoms): 5,924 to 9,275 s each on 4 vCPUs (AMD EPYC).", "r²SCAN+rVV10 relaxation in VASP, 6 runs (100 atoms): 446 to 1,217 s each on 16 vCPUs (AMD EPYC).", "r²SCAN response to a field in VASP, 4 runs (100 atoms): 1,337 to 2,215 s each on 16 vCPUs (AMD EPYC).", "r²SCAN+rVV10 force constants in VASP, 4 runs (100 atoms): 475 to 715 s each on 16 vCPUs (AMD EPYC, Intel Xeon).", "r²SCAN+rVV10 elastic constants in VASP, 6 runs (100 atoms): 995 to 2,083 s each on 16 vCPUs (AMD EPYC).", "HSE06 levels in VASP, 4 runs (100 atoms): 259 to 442 s each on 16 vCPUs (AMD EPYC, Intel Xeon).", "r²SCAN optical spectrum in VASP, 4 runs (100 atoms): 622 to 875 s each on 16 vCPUs (AMD EPYC, Intel Xeon)."]}